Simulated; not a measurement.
{"step": "SiHI3* → SiHI2* + I*", "face": "C54-TiSi₂(111)", "about": "Part of a network of reactions for the thermal atomic layer deposition of TiSi2 on itself. The slab was cut from the crystal at rev-vdW-DF2's lattice (a = 4.805, b = 8.267, c = 8.541 Å), and is 6.9 Å thick, with its lowest 42% of atoms held and Si outermost. In rev-vdW-DF2 it had the lowest surface energy of 26 endings of 9 low-index faces that aren't polar, each in its smallest cell, at chemical potentials midway between those of the film's equilibria with its two neighbouring solids. In rev-vdW-DF2's tests of this slab with Cl, CO and an adatom, a finer k-mesh than the energies' moved an energy of adsorption by up to 0.01 eV (1.1%), a wider cell (where the site was the same) by 0.006 eV (0.5%), and more held layers by 0.04 eV (3.5%), where the percentages are of those energies' mean size. The film is taken to be this form of the crystal, though it may grow in another, or be amorphous.", "method": "Plane-wave PAW DFT in our DFT code. rev-vdW-DF2 made the structures and vibrations, from starts that learned potentials proposed, and r²SCAN+rVV10, optB88-vdW and RPBE are single points on those structures. optB88-vdW is close kin to rev-vdW-DF2, so their agreement shows little, and RPBE has no dispersion, so it binds large fragments too weakly. A star marks what is adsorbed. Each fragment is alone in its cell on a clean face, where a film that grows is crowded and rough. Energies are electronic, with no zero-point energy unless they say so. The slab is Ti24Si48, with its lowest 30 atoms held, in a cell of 1.36 nm² by 25 Å, with a dipole correction. Its k-mesh is 2×2 shifted for structures and 3×3 for energies, which are extrapolated from a Gaussian smearing of 0.2 eV. Each energy had a search for lower electronic states. rev-vdW-DF2's also tested for a magnet, and the other methods have spin only where it found one. Wavenumbers are with the slab held still, so by the reduced mass the stretch of a bond to one of its atoms is too low, by up to about half where that atom is much the lighter. Reactants and products are each at their lowest found, and apart, from runs that aren't among those timed here. For a metal complex that any cycle doses, a whole silane, H2, O2, O3 and N2O, that is only among the forms in which it lands from the gas. Free molecules and solids were relaxed in rev-vdW-DF2 too, in cells and meshes of their own, and each method has one cutoff for them and the slab. Atoms count as bonded within 1.22 times the sum of their covalent radii plus 0.1 Å, and hollows of different stacking aren't told apart.", "search": "The learned potential PET-MAD began 18 scans and 40 guesses with the bonds half made, and refined the lowest, which it also tried at 24 other places. Another learned potential climbed from 32 copies of the lowest tops. DFT tried 3 of the lowest paths, and a lower one may exist. Moves between sites and conformers are taken to be faster than the step. One calculator jumped between all these structures, which is the likely cause of any warning on its trajectory's energy.", "known_errors": ["Against 15 barriers of small molecules on Ru, Rh, Ir and NiAl, derived from measurements (three are those of functionals that match molecular beams, one of them RPBE), the mean absolute error was 0.41 eV (46% of the mean size) in rev-vdW-DF2, 0.50 (55%) in r²SCAN+rVV10, 0.35 (39%) in optB88-vdW and 0.16 (18%) in RPBE. On average rev-vdW-DF2 put the 7 from the gas 0.56 eV (77%) too low, the 5 splittings on the surface 0.29 eV (31%) too low and the 3 recombinations 0.28 eV (22%) too high. In rev-vdW-DF2, 29 differences between them of over 0.2 eV (0.87 on average) were 58% off, and 86% had the right sign. So rev-vdW-DF2 missed our pass mark (0.2 eV and 25%, with differences under 50% off and 85% right in sign). RPBE met it. Trends between faces are barely tested. No measured case had a halogen, a precursor or a large ligand, or was on Mo or a silicide.", "A random 162 steps were searched again on PET-MAD alone, about three times as hard and from another seed. In rev-vdW-DF2 its top was over 0.1 eV lower (about 14% of a typical barrier) in 24, and that much higher in 11. Only 10 of the lower ones were converged saddles that lead to the products, and those were at most 0.5 eV lower.", "As a test of the program alone, VASP made r²SCAN+rVV10 single points on the same structures for 1099 steps of smaller fragments without spin. Its barriers differed from our DFT code's by a mean 0.004 eV (0.6% of their mean size), and by at most 0.03."], "outcome": "The top is a saddle that was converged on DFT's forces, with a negative curvature along its mode. DFT relaxations from its two sides gave the structures before and after it. Those could stop at 0.05 eV/Å, so either may be a shelf and no true minimum.", "top_above_the_reactants_eV": {"rev-vdW-DF2": 0.22, "r²SCAN+rVV10": 0.33, "optB88-vdW": 0.27, "RPBE": 0.3, "range": "0.11 eV, 39% of their mean size (0.11 eV without RPBE)"}, "top_above_the_free_molecule_eV": {"rev-vdW-DF2": -0.45, "r²SCAN+rVV10": -0.32, "optB88-vdW": -0.48, "RPBE": 0.73, "range": "1.21 eV, 244% of their mean size (0.16 eV without RPBE)", "signs": "differ, but only by RPBE's"}, "reaction_energy_eV": {"rev-vdW-DF2": -1.13, "r²SCAN+rVV10": -1.07, "optB88-vdW": -1.03, "RPBE": -1.02, "range": "0.11 eV, 10% of their mean size (0.10 eV without RPBE)", "signs": "agree"}, "rates": {"about": "By transition-state theory, at kT/h over the highest in free energy of the top and the two sides, with no tunnelling, diffusion or count of equivalent paths. Where two fragments meet, a constant is per site, and is to be multiplied by both coverages. The adsorbate's atoms vibrate harmonically on a rigid slab, with imaginary modes and those under 50 cm⁻¹ raised to that, which understates the entropy of what is loosely bound.", "°C": [200, 300, 400], "forward": {"rev-vdW-DF2_zero_point_change_to_the_top_eV": -0.02, "rev-vdW-DF2_prefactor_over_the_top_at_300_°C_per_s": "3.3e+12", "log10_rate_constant_per_s": {"rev-vdW-DF2": [10.4, 10.8, 11.0], "r²SCAN+rVV10": [9.3, 9.8, 10.3], "optB88-vdW": [9.9, 10.4, 10.7], "RPBE": [9.5, 10.1, 10.4], "range": [1.1, 1.0, 0.7], "range_without_RPBE": [1.1, 1.0, 0.7]}}, "backward": {"rev-vdW-DF2_zero_point_change_to_the_top_eV": -0.01, "rev-vdW-DF2_prefactor_over_the_top_at_300_°C_per_s": "2.3e+12", "log10_rate_constant_per_s": {"rev-vdW-DF2": [-2.0, 0.5, 2.3], "r²SCAN+rVV10": [-2.4, 0.2, 2.0], "optB88-vdW": [-1.4, 1.0, 2.7], "RPBE": [-1.7, 0.8, 2.5], "range": [1.0, 0.8, 0.7], "range_without_RPBE": [1.0, 0.8, 0.7]}}, "from_the_gas": {"about": "Of an ideal gas that is trapped at every collision, and then either leaves or takes this step, on 15 sites a nm².", "collisions_per_site_and_s_at_10_Pa": [4000.0, 3600.0, 3300.0], "log10_chance_per_collision": {"rev-vdW-DF2": [-0.6, -1.1, -1.5], "r²SCAN+rVV10": [-1.8, -2.2, -2.5], "optB88-vdW": [-0.3, -0.8, -1.3], "RPBE": [-13.0, -11.4, -10.3], "range": [12.7, 10.6, 9.0], "range_without_RPBE": [1.5, 1.4, 1.2]}}}, "in_rev-vdW-DF2": {"apart": {"SiHI3*": "I to 1 Ti", "I*": "I to 1 Si and 1 Ti", "SiHI2*": "I to 1 Si; Si to 1 Si and 1 Ti"}, "along_the_path": {"before": {"eV_against_the_top_on_the_structures_mesh": -0.17, "parting_Si2–I4_Å": 2.53, "bonded": "I to 1 Ti"}, "top": {"eV_against_the_top_on_the_structures_mesh": 0.0, "parting_Si2–I4_Å": 2.6, "bonded": "I to 1 Ti (×2)"}, "after": {"eV_against_the_top_on_the_structures_mesh": -0.91, "parting_Si2–I4_Å": 3.46, "bonded": "Si to 1 Si; I to 1 Si and 1 Ti; I to 1 Ti"}}, "at_the_top": {"bonds_to_the_slab_Å": {"I4–Ti(s)": [3.1], "I5–Ti(s)": [3.22]}, "own_bonds_Å": {"I1–Si2": 2.46, "Si2–H3": 1.5, "Si2–I4": 2.6, "Si2–I5": 2.57}, "bader_charge_e": -0.15, "bader_charges_e": {"I1": -0.44, "Si2": 1.56, "H3": -0.6, "I4": -0.32, "I5": -0.34}, "work_function_eV": {"clean": 4.68, "with_it": 4.48}, "d_band_centre_of_the_bonded_atoms_when_clean_eV": 1.13, "largest_move_of_a_slab_atom_Å": 0.21, "wavenumbers_cm-1": "26i 12 18 26 36 49 62 68 75 199 294 350 620 658 2039", "structure_Å": "I1 0.00 0.00 4.85; Si2 -0.77 0.63 2.60; H3 0.13 0.01 1.58; I4 -3.05 -0.54 2.18; I5 -0.35 3.14 2.29; Ti(s) -3.45 -0.40 -0.90; Ti(s) -0.53 3.46 -0.91"}}, "notes": ["SiHI3* is taken as it lands from the gas, with no full bond from its Si to the slab. A form with one may be much lower, and may be the one in which it lands on another face.", "In RPBE the reactant lies above the free molecule at this structure, so that method's rates here mean little."], "run_times": ["a search for a fragment's poses with the learned potential PET-MAD (77 atoms): 488 s on 16 vCPUs (AMD EPYC).", "a search for a step's saddles with the learned potential PET-MAD (77 atoms): 1,230 s on 16 vCPUs (AMD EPYC).", "rev-vdW-DF2 search for a saddle and its ends in our DFT code, with the learned potential PET-MAD choosing the steps, 2 runs (77 atoms): 602 to 605 s each on 16 vCPUs (AMD EPYC).", "rev-vdW-DF2 relaxation of a slab in our DFT code (72 atoms): 25 s on 16 vCPUs (AMD EPYC).", "rev-vdW-DF2 single point on a slab in our DFT code, with a search for lower electronic states, 3 runs (72 to 77 atoms): 14 to 273 s each on 16 vCPUs (AMD EPYC).", "r²SCAN+rVV10 single point on a slab in our DFT code, with a search for lower electronic states, 2 runs (72 to 77 atoms): 85 to 170 s each on 16 vCPUs (AMD EPYC).", "optB88-vdW single point on a slab in our DFT code, with a search for lower electronic states, 2 runs (72 to 77 atoms): 27 to 63 s each on 16 vCPUs (AMD EPYC).", "RPBE single point on a slab in our DFT code, with a search for lower electronic states, 2 runs (72 to 77 atoms): 19 to 42 s each on 16 vCPUs (AMD EPYC).", "searches for saddles and their ends with a learned potential, and not DFT (77 atoms): 19 s on one shared H100.", "rev-vdW-DF2 force constants of an adsorbate by finite differences in our DFT code (77 atoms): 464 s on 16 vCPUs (AMD EPYC)."]}